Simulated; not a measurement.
{"film": "amorphous Ga–Zn oxide (Ga:Zn = 5:1)", "defect": "none", "method": "Plane-wave PAW DFT in VASP 6.6.1, with the potentials In_d, Ga_d_GW, Zn, O and H, at 450 eV, in a periodic amorphous cell of about 72 metal atoms, made self-consistent at the one k-point (¼, ¼, ¼). Each run begins with a rough one in PBEsol, which in a charged cell gives a BRMIX warning, as it starts from neutral atoms. Every run is a single point at a structure that r²SCAN relaxed in our DFT code, in a cell that a learned potential had quenched. The O K edge is the absorption of X-rays by one O's 1s electron, in the dipole approximation, as the mean of three polarisations. The cell is made self-consistent, without spin, with a whole 1s electron or half of one taken from that O and from the cell, in the meta-GGA r²SCAN or LAK. With that density held, the empty levels are found at four special k-points. A line's energy is its level, plus the cost in total energy of the whole hole in the same functional, plus one constant for each method, which puts crystalline ZnO's highest peak at 537.6 eV, the median of seven published spectra, which span 1.1 eV. Lines are Gaussians, 1 eV wide at half height, and there are no vibrations or excitations of a second electron. Everything is for 528 to 548 eV. The edge is where the cross-section first reaches 0.25 Mb, the mean energy is weighted by it, and a peak is a maximum that stands out by 3% of the highest. An initial-state shift is the depth of r²SCAN's 1s level with no hole, less the mean in the perfect cell. The O were drawn at random. In, Ga and Zn count as bonded to O within 2.65, 2.35 and 2.5 Å, and to H within 2.45, 2.2 and 2.25, and H to O within 1.3.", "film's_making": "The film is modelled by 8 cubic, periodic and stoichiometric cells of 174 atoms, with no surface and no hydrogen of their own. A learned potential cooled each from a melt, at 10 K/ps from 1,900 to 700 K, at no pressure. r²SCAN relaxed the cells to zero pressure, though a cube keeps a shear stress of about 1 GPa, and aged them: it put a vacancy (neutral, and +2) or a proton at each O, or a hydride beside each metal atom, relaxed, undid that and relaxed again, and kept any form that was over 0.04 eV lower with no O–O or metal–metal bond. A wider search can still find lower ones. A sputtered or ALD film isn't made so, and its structure may differ.", "known_errors": "At three sites in r²SCAN with a whole hole, a 3×3×3 mesh in place of the four k-points changed the cross-section by 1% on average, and moved the edge and peaks by at most 0.1 eV, though a faint peak can come or go. No larger cell was tried, and no second code has repeated a spectrum.", "lab_check": "Six measured peaks of crystalline β-Ga₂O₃, In₂O₃ and Mg(OH)₂ were compared with our nearest ones. On the scale that we had fixed beforehand, from the highest peaks of ZnO and MgO, r²SCAN's with a whole hole were 1.0 eV off on average, or 30% of the peaks' spacing, which misses our bar of 15%. That matched different peaks of MgO, so after seeing the spectra we set the scale here on ZnO alone. On it the miss is 0.5 eV (15%) with a whole hole in either functional, which is no fresh test. Half a hole does as well on the oxides, but gives no separate first peak in the hydroxide. The heights weren't checked, and we found no measured spectrum of a film like these or of a defect.", "series": "O K edges: perfect cells of amorphous Ga–Zn oxide (Ga:Zn = 5:1)", "cell": {"name": "cell 7", "atoms": "Ga60 Zn12 O102", "side_Å": 12.86, "film's_density_g/cm³": 5.2}, "atoms": [{"O": "atom 103", "neighbours_(and_how_many_O_each_metal_has)": "Ga at 1.86 Å (4 O), Ga at 1.86 Å (4 O), Ga at 1.90 Å (4 O)", "initial-state_shift_in_r²SCAN_eV": 0.11, "cross-section_in_Mb_at_every_0.5_eV_from_528_eV": {"r²SCAN, whole hole": "0.00 0.00 0.00 0.00 0.00 0.00 0.00 0.00 0.02 0.07 0.18 0.36 0.59 0.92 1.13 1.13 1.09 1.04 1.18 1.32 1.23 1.03 0.82 0.66 0.56 0.48 0.45 0.46 0.44 0.38 0.36 0.36 0.34 0.33 0.34 0.35 0.35 0.32 0.27 0.23 0.23"}, "peaks_in_eV_(and_Mb)": {"r²SCAN, whole hole": "535.2 (1.15), 537.5 (1.32)", "r²SCAN, half a hole": "537.8 (1.64)", "LAK, whole hole": "537.4 (1.23)"}, "edge_eV": {"r²SCAN, whole hole": 533.21, "r²SCAN, half a hole": 533.46, "LAK, whole hole": 533.19}, "mean_energy_eV": {"r²SCAN, whole hole": 538.78, "r²SCAN, half a hole": 539.39, "LAK, whole hole": 538.75}}, {"O": "atom 170", "neighbours_(and_how_many_O_each_metal_has)": "Ga at 1.80 Å (4 O), Ga at 1.82 Å (4 O), Zn at 1.97 Å (5 O)", "initial-state_shift_in_r²SCAN_eV": -0.43, "cross-section_in_Mb_at_every_0.5_eV_from_528_eV": {"r²SCAN, whole hole": "0.00 0.00 0.00 0.00 0.00 0.00 0.00 0.02 0.07 0.21 0.43 0.62 0.72 0.75 0.77 0.82 0.91 0.90 0.83 0.90 0.94 0.86 0.85 0.81 0.73 0.67 0.61 0.51 0.42 0.46 0.51 0.47 0.41 0.38 0.38 0.37 0.36 0.33 0.32 0.32 0.30"}, "peaks_in_eV_(and_Mb)": {"r²SCAN, whole hole": "536.2 (0.92), 537.8 (0.95), 543.0 (0.51)", "r²SCAN, half a hole": "536.3 (0.98), 539.0 (1.07), 542.6 (0.68)", "LAK, whole hole": "535.9 (0.91), 537.9 (0.90), 542.9 (0.49)"}, "edge_eV": {"r²SCAN, whole hole": 532.6, "r²SCAN, half a hole": 532.6, "LAK, whole hole": 532.5}, "mean_energy_eV": {"r²SCAN, whole hole": 539.1, "r²SCAN, half a hole": 539.62, "LAK, whole hole": 539.03}}, {"O": "atom 167", "neighbours_(and_how_many_O_each_metal_has)": "Ga at 1.80 Å (4 O), Ga at 1.83 Å (4 O), Zn at 2.03 Å (5 O)", "initial-state_shift_in_r²SCAN_eV": -0.46, "cross-section_in_Mb_at_every_0.5_eV_from_528_eV": {"r²SCAN, whole hole": "0.00 0.00 0.00 0.00 0.00 0.00 0.01 0.05 0.12 0.25 0.42 0.64 0.83 0.91 0.86 0.75 0.67 0.66 0.67 0.80 0.99 1.01 0.85 0.75 0.74 0.70 0.66 0.65 0.60 0.53 0.46 0.42 0.42 0.43 0.44 0.42 0.38 0.35 0.33 0.34 0.37"}, "peaks_in_eV_(and_Mb)": {"r²SCAN, whole hole": "534.5 (0.91), 538.3 (1.03)", "r²SCAN, half a hole": "534.8 (0.88), 538.4 (1.06)", "LAK, whole hole": "534.5 (0.87), 538.2 (0.98)"}, "edge_eV": {"r²SCAN, whole hole": 532.5, "r²SCAN, half a hole": 532.65, "LAK, whole hole": 532.45}, "mean_energy_eV": {"r²SCAN, whole hole": 539.2, "r²SCAN, half a hole": 539.7, "LAK, whole hole": 539.19}}, {"O": "atom 76", "neighbours_(and_how_many_O_each_metal_has)": "Ga at 1.83 Å (4 O), Ga at 1.83 Å (4 O), Ga at 1.98 Å (5 O)", "initial-state_shift_in_r²SCAN_eV": 0.3, "cross-section_in_Mb_at_every_0.5_eV_from_528_eV": {"r²SCAN, whole hole": "0.00 0.00 0.00 0.00 0.00 0.00 0.00 0.00 0.02 0.09 0.28 0.62 0.91 1.02 0.97 0.81 0.80 0.96 1.00 0.94 0.81 0.77 0.78 0.74 0.70 0.73 0.78 0.68 0.56 0.51 0.46 0.35 0.29 0.32 0.37 0.38 0.36 0.34 0.33 0.33 0.33"}, "peaks_in_eV_(and_Mb)": {"r²SCAN, whole hole": "534.6 (1.03), 536.8 (1.00), 541.0 (0.78), 545.3 (0.38)", "r²SCAN, half a hole": "538.6 (1.02), 540.8 (1.01), 544.9 (0.48)", "LAK, whole hole": "534.5 (0.98), 536.8 (0.98), 540.8 (0.75), 545.2 (0.39)"}, "edge_eV": {"r²SCAN, whole hole": 532.95, "r²SCAN, half a hole": 532.95, "LAK, whole hole": 532.88}, "mean_energy_eV": {"r²SCAN, whole hole": 539.06, "r²SCAN, half a hole": 539.62, "LAK, whole hole": 539.05}}, {"O": "atom 115", "neighbours_(and_how_many_O_each_metal_has)": "Ga at 1.83 Å (4 O), Ga at 1.96 Å (5 O), Ga at 1.97 Å (5 O)", "initial-state_shift_in_r²SCAN_eV": -0.35, "cross-section_in_Mb_at_every_0.5_eV_from_528_eV": {"r²SCAN, whole hole": "0.00 0.00 0.00 0.00 0.00 0.00 0.02 0.09 0.21 0.43 0.73 0.93 1.02 0.96 0.81 0.70 0.64 0.53 0.49 0.53 0.53 0.55 0.62 0.69 0.75 0.79 0.82 0.78 0.67 0.53 0.46 0.44 0.43 0.45 0.45 0.42 0.40 0.41 0.40 0.39 0.36"}, "peaks_in_eV_(and_Mb)": {"r²SCAN, whole hole": "534.0 (1.02), 540.9 (0.82), 544.7 (0.46)", "r²SCAN, half a hole": "534.6 (1.07), 541.7 (1.02), 544.5 (0.56)", "LAK, whole hole": "533.9 (1.00), 541.2 (0.76)"}, "edge_eV": {"r²SCAN, whole hole": 532.11, "r²SCAN, half a hole": 532.12, "LAK, whole hole": 532.04}, "mean_energy_eV": {"r²SCAN, whole hole": 539.11, "r²SCAN, half a hole": 539.47, "LAK, whole hole": 539.06}}, {"O": "atom 110", "neighbours_(and_how_many_O_each_metal_has)": "Ga at 1.83 Å (4 O), Ga at 1.90 Å (4 O), Zn at 1.95 Å (4 O)", "initial-state_shift_in_r²SCAN_eV": -0.13, "cross-section_in_Mb_at_every_0.5_eV_from_528_eV": {"r²SCAN, whole hole": "0.00 0.00 0.00 0.00 0.00 0.00 0.00 0.03 0.08 0.19 0.38 0.61 0.76 0.81 0.88 0.95 0.99 1.02 1.06 1.14 1.17 0.99 0.74 0.63 0.64 0.59 0.45 0.39 0.39 0.35 0.30 0.29 0.30 0.29 0.30 0.31 0.31 0.33 0.37 0.40 0.40"}, "peaks_in_eV_(and_Mb)": {"r²SCAN, whole hole": "537.8 (1.18)", "r²SCAN, half a hole": "538.1 (1.50)", "LAK, whole hole": "537.7 (1.12)"}, "edge_eV": {"r²SCAN, whole hole": 532.68, "r²SCAN, half a hole": 532.65, "LAK, whole hole": 532.65}, "mean_energy_eV": {"r²SCAN, whole hole": 538.76, "r²SCAN, half a hole": 539.24, "LAK, whole hole": 538.74}}, {"O": "atom 126", "neighbours_(and_how_many_O_each_metal_has)": "Ga at 1.82 Å (4 O), Ga at 1.91 Å (5 O), Ga at 2.01 Å (6 O)", "initial-state_shift_in_r²SCAN_eV": -0.52, "cross-section_in_Mb_at_every_0.5_eV_from_528_eV": {"r²SCAN, whole hole": "0.00 0.00 0.00 0.00 0.00 0.00 0.01 0.03 0.07 0.14 0.28 0.57 0.93 1.07 1.06 0.98 0.84 0.75 0.75 0.69 0.71 0.90 1.01 0.93 0.87 0.77 0.58 0.47 0.43 0.41 0.39 0.36 0.33 0.31 0.31 0.32 0.33 0.37 0.42 0.44 0.43"}, "peaks_in_eV_(and_Mb)": {"r²SCAN, whole hole": "534.6 (1.07), 538.9 (1.01)", "r²SCAN, half a hole": "535.4 (1.00), 538.7 (1.10), 540.0 (1.14)", "LAK, whole hole": "534.9 (1.05), 538.9 (0.93)"}, "edge_eV": {"r²SCAN, whole hole": 532.93, "r²SCAN, half a hole": 533.0, "LAK, whole hole": 532.91}, "mean_energy_eV": {"r²SCAN, whole hole": 539.04, "r²SCAN, half a hole": 539.52, "LAK, whole hole": 539.03}}, {"O": "atom 94", "neighbours_(and_how_many_O_each_metal_has)": "Ga at 1.80 Å (4 O), Ga at 1.92 Å (6 O), Zn at 1.95 Å (4 O)", "initial-state_shift_in_r²SCAN_eV": -0.33, "cross-section_in_Mb_at_every_0.5_eV_from_528_eV": {"r²SCAN, whole hole": "0.00 0.00 0.00 0.00 0.00 0.00 0.01 0.04 0.10 0.22 0.42 0.62 0.73 0.71 0.78 0.87 0.82 0.76 0.82 0.90 1.03 1.14 0.99 0.81 0.73 0.67 0.61 0.59 0.56 0.53 0.45 0.34 0.29 0.31 0.35 0.35 0.35 0.35 0.33 0.31 0.32"}, "peaks_in_eV_(and_Mb)": {"r²SCAN, whole hole": "535.5 (0.88), 538.4 (1.14), 545.2 (0.35)", "r²SCAN, half a hole": "535.7 (0.85), 538.5 (1.27)", "LAK, whole hole": "535.5 (0.85), 538.5 (1.04), 546.4 (0.35)"}, "edge_eV": {"r²SCAN, whole hole": 532.58, "r²SCAN, half a hole": 532.57, "LAK, whole hole": 532.51}, "mean_energy_eV": {"r²SCAN, whole hole": 539.03, "r²SCAN, half a hole": 539.55, "LAK, whole hole": 539.02}}], "mean_spectrum_of_those_atoms": {"cross-section_in_Mb_at_every_0.5_eV_from_528_eV": {"r²SCAN, whole hole": "0.00 0.00 0.00 0.00 0.00 0.00 0.01 0.03 0.09 0.20 0.39 0.62 0.81 0.89 0.91 0.88 0.84 0.83 0.85 0.90 0.93 0.91 0.83 0.75 0.72 0.67 0.62 0.57 0.51 0.46 0.42 0.38 0.35 0.35 0.37 0.37 0.35 0.35 0.35 0.34 0.34", "r²SCAN, half a hole": "0.00 0.00 0.00 0.00 0.00 0.00 0.02 0.05 0.11 0.20 0.33 0.48 0.63 0.75 0.83 0.86 0.86 0.85 0.86 0.95 1.06 1.10 1.04 0.98 0.95 0.90 0.84 0.77 0.71 0.65 0.57 0.48 0.45 0.46 0.46 0.44 0.43 0.42 0.42 0.41 0.40", "LAK, whole hole": "0.00 0.00 0.00 0.00 0.00 0.00 0.01 0.04 0.10 0.22 0.41 0.63 0.79 0.86 0.89 0.87 0.84 0.81 0.82 0.85 0.87 0.85 0.78 0.71 0.69 0.65 0.60 0.55 0.50 0.46 0.42 0.38 0.35 0.35 0.36 0.35 0.34 0.34 0.34 0.34 0.34"}, "peaks_in_eV_(and_Mb)": {"r²SCAN, whole hole": "534.8 (0.91), 538.0 (0.93)", "r²SCAN, half a hole": "538.4 (1.10)", "LAK, whole hole": "535.0 (0.89), 538.0 (0.87)"}, "edge_eV": {"r²SCAN, whole hole": 532.65, "r²SCAN, half a hole": 532.71, "LAK, whole hole": 532.59}, "mean_energy_eV": {"r²SCAN, whole hole": 539.01, "r²SCAN, half a hole": 539.52, "LAK, whole hole": 538.98}}, "run_times": ["r²SCAN ground state, with core levels and field gradients, in VASP (174 atoms): 826 s on 16 vCPUs (AMD EPYC).", "r²SCAN single point with a core hole, and its absorption at that density, in VASP, 8 runs (174 atoms): 1,331 to 2,516 s each on 16 vCPUs (AMD EPYC, Intel Xeon).", "r²SCAN single point with half a core hole, and its absorption at that density, in VASP, 8 runs (174 atoms): 1,485 to 2,074 s each on 16 vCPUs (AMD EPYC, Intel Xeon).", "LAK single point with a core hole, and its absorption at that density, in VASP, 8 runs (174 atoms): 1,485 to 2,067 s each on 16 vCPUs (AMD EPYC, Intel Xeon).", "LAK ground state, with core levels and field gradients, in VASP (174 atoms): 458 s on 16 vCPUs (Intel Xeon)."]}